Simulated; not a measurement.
{"formula": "MoS2", "space_group": "P6_3/mmc", "property": "a dopant's or impurity's charge states, levels and formation energy", "of": {"defect": "Ba on Mo's site"}, "series": ["Guests on Mo's site in MoS2 (P6_3/mmc)", "Ba on Mo's site in different crystals"], "results": {"r²SCAN+rVV10": {"method": {"name": "r²SCAN+rVV10 supercell at one k-point, searched from several starting structures in PBEsol, corrected for its size, and set against HSE06's band edges, with the energies of the states that are stable or nearly so from a larger supercell of 114 atoms", "program": "VASP 6.6.1 for the supercells and the alignment of the band edges, and our DFT code for the host's permittivities, gap in HSE06 and competing phases, with our own scripts for the search, the relaxations and the size correction", "known_error": "As it's run here, against 16 measured levels of s and p elements on a site (12 in Si or Ge), this method was 0.09 eV off on average, or 7% of the gap (34% at worst), where guessing mid-gap is 31% off. That passed our mark. It gave no value for 2 more. The tests of the method as it's run here weren't blind: the calculation, and our rules for which values count, were refined after results on those cases had been seen, though nothing was fitted to them. Formation energies were checked only for 8 interstitial 3d metals in Si, and were 0.43 eV (16%) from measured ones on average, and mostly too low.", "formation_energies": "They are VASP's, all lowered by 0.07 eV, which is our DFT code's difference from it on single points at a charge of −1, each with its own elements. That is because VASP's PAW files here are lighter."}, "values": {"host_band_gap_in_HSE06_eV": 1.48, "stable_charges": [1, 0, -1, -2, -3], "transition_levels": [{"charges": "+1/0", "above_valence_band_eV": 0.11, "below_conduction_band_eV": 1.36}, {"charges": "0/-1", "above_valence_band_eV": 0.3, "below_conduction_band_eV": 1.18}, {"charges": "-1/-2", "above_valence_band_eV": 1.09, "below_conduction_band_eV": 0.38}, {"charges": "-2/-3", "above_valence_band_eV": 1.16, "below_conduction_band_eV": 0.32}], "formation_energy_with_fermi_level_at_valence_band_top_eV": {"+1": 7.63, "0": 7.75, "-1": 8.04, "-2": 9.14, "-3": 10.3, "-4": 11.99}, "formation_energy_with_fermi_level_in_mid_gap_eV": 7.3, "growth_for_these_energies": {"favours_the_defect": "most", "chemical_potentials_from_elements_at_0_K_eV": {"Ba": -4.69, "Mo": -2.59}, "in_equilibrium_with": ["solid BaS₃ from the Materials Project", "solid BaS from the Materials Project"]}, "unpaired_electrons": {"+1": 1, "0": null, "-1": null, "-2": 2, "-3": 1}, "capture_of_a_carrier": {"charge_before": -2, "captures": "hole", "zero_phonon_line_eV": 1.1, "relaxation_energy_eV": 0.1, "mean_phonon_energy_meV": 15, "huang_rhys_factor": null, "classical_barrier_to_nonradiative_capture_eV": 2.58, "emission_peak_if_radiative_eV": 1.0, "emission_width_at_300_K_eV": 0.17}}, "bader_charges": {"method": "Bader's partition of r²SCAN+rVV10's density in our DFT code, on VASP's structures and spins, in units of e. They are usually much smaller than formal charges.", "by_the_cell's_charge": {"+1": {"guest": 1.25, "atom_that_it_replaces": 1.32, "nearest_neighbours": [{"element": "S", "count": 6, "mean_charge": -0.63, "in_the_perfect_crystal": -0.66}]}, "0": {"guest": 1.21, "atom_that_it_replaces": 1.32, "nearest_neighbours": [{"element": "S", "count": 6, "mean_charge": -0.67, "in_the_perfect_crystal": -0.66}]}, "−1": {"guest": 1.18, "atom_that_it_replaces": 1.32, "nearest_neighbours": [{"element": "S", "count": 6, "mean_charge": -0.72, "in_the_perfect_crystal": -0.66}]}, "−2": {"guest": 1.12, "atom_that_it_replaces": 1.32, "nearest_neighbours": [{"element": "Mo", "count": 6, "mean_charge": 1.28, "in_the_perfect_crystal": 1.32}, {"element": "S", "count": 6, "mean_charge": -0.76, "in_the_perfect_crystal": -0.66}]}, "−3": {"guest": 1.09, "atom_that_it_replaces": 1.32, "nearest_neighbours": [{"element": "Mo", "count": 6, "mean_charge": 1.25, "in_the_perfect_crystal": 1.32}, {"element": "S", "count": 6, "mean_charge": -0.79, "in_the_perfect_crystal": -0.66}]}}}, "second_code": {"method": "Our DFT code repeated the stable states in r²SCAN+rVV10 as single points on VASP's structures and spins, with its own PAW files and its own energies of the elements. It then searched each for a lower electronic state, with the spin free and the atoms held. The structures, the band edges, any change in a larger supercell and any hydrogen-like estimate are taken from the first calculation, so those aren't checked.", "levels_above_valence_band": {"(+1/0)": {"VASP_eV": 0.11, "dft_eV": 0.11, "difference_as_percent_of_the_gap": -0.2}, "(0/−1)": {"VASP_eV": 0.3, "dft_eV": 0.26, "difference_as_percent_of_the_gap": -2.7}, "(−1/−2)": {"VASP_eV": 1.09, "dft_eV": 1.09, "difference_as_percent_of_the_gap": -0.1}, "(−2/−3)": {"VASP_eV": 1.16, "dft_eV": 1.14, "difference_as_percent_of_the_gap": -1.7}}, "formation_energy_from_the_elements_in_mid_gap": {"VASP_eV": 5.27, "dft_eV": 5.21, "difference_as_percent": -1.3}, "search_by_charge": {"+1": "It found no state more than 0.05 eV lower.", "0": "It found no state more than 0.05 eV lower.", "−1": "It found no state more than 0.05 eV lower.", "−2": "It found no state more than 0.05 eV lower.", "−3": "It found no state more than 0.05 eV lower."}}, "g0w0": {"method": "Our DFT code ran G₀W₀ from r²SCAN, without spin–orbit coupling, on the host's own cell, with a k-mesh of 5×5×2, and on the defect's closed shells, with the supercell's 54 sites and one k-point. A closed shell's quasiparticle gives the level with the atoms held, and our own code corrects that for the cell's size, taking its charge as a point. It also adds the change that treating the layers as dielectric slabs makes to r²SCAN+rVV10's level in that cell. VASP's energy of the relaxation that follows is added where an electron leaves, and subtracted where one arrives. A level that takes several electrons at once is the mean of its steps. These levels weren't converged in the cell's size or checked against measurements, and a d or f level can depend strongly on the functional from which G₀W₀ starts.", "host's_gap_eV": 1.41, "levels": {"(+1/0)": {"r²SCAN+rVV10's_level_as_percent_of_HSE06's_gap": 8, "doubt": "Our DFT code warned of this quasiparticle, or it mixes several of r²SCAN's orbitals.", "G₀W₀'s_level_above_its_valence_band_eV": 0.1, "as_percent_of_its_gap": 7, "steps": [{"from_charge": 0, "to_charge": 1, "G₀W₀'s_level_with_the_atoms_held_eV": 0.1, "r²SCAN+rVV10's_relaxation_energy_eV": 0.07, "change_in_a_larger_supercell_eV": -0.06}]}, "(0/−1)": {"r²SCAN+rVV10's_level_as_percent_of_HSE06's_gap": 20, "G₀W₀'s_level_above_its_valence_band_eV": 0.18, "as_percent_of_its_gap": 13, "steps": [{"from_charge": 0, "to_charge": -1, "G₀W₀'s_level_with_the_atoms_held_eV": 0.51, "r²SCAN+rVV10's_relaxation_energy_eV": 0.09, "change_in_a_larger_supercell_eV": -0.24}]}}}}, "HSE06": {"method": {"name": "HSE06 supercell at one k-point, with the atoms relaxed from where r²SCAN+rVV10 left them after a search in PBEsol, and also from where the other hybrid did, and corrected for its size, with r²SCAN+rVV10's changes of energy in a larger supercell of 114 atoms", "program": "Our DFT code, after the semilocal runs in VASP 6.6.1, with our own scripts for the search, the relaxations and the size correction", "known_error": "As it's run here, against 18 measured levels of s and p elements on a site (13 in Si or Ge), this method was 0.08 eV off on average, or 9% of the gap (36% at worst), and mostly too high, where guessing mid-gap is 32% off. That passed our mark. The tests of the method as it's run here weren't blind: the calculation, and our rules for which values count, were refined after results on those cases had been seen, though nothing was fitted to them."}, "values": {"host_band_gap_eV": 1.35, "stable_charges": [0, -1, -2, -3], "transition_levels": [{"charges": "0/-1", "above_valence_band_eV": 0.07, "below_conduction_band_eV": 1.28}, {"charges": "-1/-2", "above_valence_band_eV": 0.97, "below_conduction_band_eV": 0.38}, {"charges": "-2/-3", "above_valence_band_eV": 1.03, "below_conduction_band_eV": 0.32}], "capture_of_a_carrier": {"charge_before": -2, "captures": "hole", "zero_phonon_line_eV": 0.97, "relaxation_energy_eV": 0.09, "mean_phonon_energy_meV": 19, "huang_rhys_factor": null, "classical_barrier_to_nonradiative_capture_eV": 2.04, "emission_peak_if_radiative_eV": 0.87, "emission_width_at_300_K_eV": 0.17}}}, "DD-RSH-CAM": {"method": {"name": "DD-RSH-CAM supercell at one k-point, with the atoms relaxed from where r²SCAN+rVV10 left them after a search in PBEsol, and also from where the other hybrid did, and corrected for its size, with r²SCAN+rVV10's changes of energy in a larger supercell of 114 atoms", "program": "Our DFT code, after the semilocal runs in VASP 6.6.1, with our own scripts for the search, the relaxations and the size correction", "known_error": "As it's run here, against 16 measured levels of s and p elements on a site (13 in Si or Ge), this method was 0.10 eV off on average, or 10% of the gap (42% at worst), and mostly too high, where guessing mid-gap is 31% off. That passed our mark. It gave no value for 2 more. The tests of the method as it's run here weren't blind: the calculation, and our rules for which values count, were refined after results on those cases had been seen, though nothing was fitted to them."}, "values": {"host_band_gap_eV": 1.38, "stable_charges": [1, 0, -1, -2, -3], "transition_levels": [{"charges": "+1/0", "above_valence_band_eV": 0.01, "below_conduction_band_eV": 1.36}, {"charges": "0/-1", "above_valence_band_eV": 0.09, "below_conduction_band_eV": 1.28}, {"charges": "-1/-2", "above_valence_band_eV": 1.01, "below_conduction_band_eV": 0.37}, {"charges": "-2/-3", "above_valence_band_eV": 1.04, "below_conduction_band_eV": 0.33}], "capture_of_a_carrier": {"charge_before": -2, "captures": "hole", "zero_phonon_line_eV": 1.01, "relaxation_energy_eV": 0.12, "mean_phonon_energy_meV": 17, "huang_rhys_factor": null, "classical_barrier_to_nonradiative_capture_eV": 1.72, "emission_peak_if_radiative_eV": 0.89, "emission_width_at_300_K_eV": 0.19}}}}, "agreement": "The functionals r²SCAN+rVV10, HSE06 and DD-RSH-CAM agree that this defect can turn negative (an acceptor level), but not on whether it can also turn positive (a donor level): in r²SCAN+rVV10 and DD-RSH-CAM it is stable at a charge of +1, 0, −1, −2 and −3; in HSE06 at 0, −1, −2 and −3. A level counts here however deep it is, and needn't dope the crystal. Of the levels that can be compared, (0/−1) differs most: r²SCAN+rVV10, HSE06 and DD-RSH-CAM put it 20%, 5% and 7% of the way up their gaps, and differ by 15% of the gap. These results aren't independent: the hybrids start from r²SCAN+rVV10's structures and spins, or from each other's, and try no other charge, and r²SCAN+rVV10 takes HSE06's band edges.", "formation_energy_from_the_elements_in_mid_gap": {"about": "The guest comes from its element at 0 K, and any atom that it replaces returns to its own, so no compound limits their chemical potentials. The Fermi level is in the middle of HSE06's gap, and each method has its own lowest charge there. The elements have r²SCAN's structures and magnetic orders in each method, but for weak moments and moves worth under 0.05 eV, and any change that r²SCAN found in a larger supercell is added in each. Unless it's noted otherwise, the r²SCAN and rev-vdW-DF2 values are VASP's, shifted by our DFT code's difference from it on single points in r²SCAN. The HSE06 value comes from the same code and supercells as its levels, with no dispersion forces. The rev-vdW-DF2 value comes from single points in VASP on r²SCAN's structures and spins, at each charge within 0.5 eV of the lowest in r²SCAN. HSE06's and rev-vdW-DF2's formation energies haven't been checked against measurements. HSE06's value rests on elemental Mo, and a hybrid is poorly suited to a metal with partly filled d bands.", "r²SCAN+rVV10": {"program": "VASP, shifted towards our DFT code", "charge": -1, "energy_eV": 5.21}, "HSE06": {"program": "our DFT code", "charge": -1, "energy_eV": 5.59, "by_charge_with_fermi_level_at_valence_band_top_eV": {"0": 6.2, "−1": 6.26, "−2": 7.23, "−3": 8.26}}, "rev-vdW-DF2": {"program": "VASP, shifted towards our DFT code", "charge": -1, "energy_eV": 4.86}, "agreement": {"on_the_sign": "they agree", "spread_eV": 0.73, "spread_as_percent_of_the_mean_size": 14}}, "explaining_quantities": {"about": "These are for the first supercell, and the charges that came out stable, except those whose energy is only an estimate. Each functional relaxes from the last one's structure, and stops once it's predicted to gain under 8 meV more (16 in r²SCAN, after its first step), so distances may be a few hundredths of an Å off its own minimum, or still the last one's. One k-point can split bonds that should be equal, by as much as 6% for a soft centre in a narrow gap, and so a splitting of that size doesn't show a real distortion. A guest's move off its site may be false too. Orbitals are Kohn–Sham ones at the supercell's one k-point, which misses the band edges, and count from that functional's own valence-band top with no correction for the cell's charge, so they aren't transition levels. The nearest atoms needn't all be bonded.", "host_band_edges_on_r²SCAN+rVV10's_structure_with_the_mean_potentials_aligned": {"r²SCAN+rVV10": {"valence_band_top_eV": 0.0, "conduction_band_bottom_eV": 1.02}, "HSE06": {"valence_band_top_eV": -0.29, "conduction_band_bottom_eV": 1.19}}, "host_static_permittivity_in_r²SCAN_principal_values": [5.8, 14.8, 14.8], "r²SCAN+rVV10": {"moments_and_shares": "within VASP's atomic spheres", "nearest_atoms_of_the_replaced_atom_Å": {"S": [2.4, 2.4, 2.4, 2.4, 2.4, 2.41]}, "by_charge": {"+1": {"nearest_atoms_Å": {"S": [2.64, 2.65, 2.66, 3.13, 3.19, 3.21]}, "guest_off_its_site_Å": 1.1, "largest_move_of_a_host_atom_Å": 0.77, "the_cell's_moment_μB": 1, "moment_on_the_guest_μB": 0.01, "highest_filled_orbital": {"eV": -0.24, "percent_on_the_guest": 2}, "lowest_empty_orbital": {"eV": -0.06, "percent_on_the_guest": 2}}, "0": {"is_settled": false, "nearest_atoms_Å": {"S": [2.65, 2.66, 2.66, 3.05, 3.06, 3.07]}, "guest_off_its_site_Å": 0.87, "largest_move_of_a_host_atom_Å": 0.71, "the_cell's_moment_μB": 0, "highest_filled_orbital": {"eV": -0.08, "percent_on_the_guest": 2}, "lowest_empty_orbital": {"eV": 0.22, "percent_on_the_guest": 2}}, "-1": {"is_settled": false, "nearest_atoms_Å": {"S": [2.66, 2.67, 2.67, 2.97, 2.98, 2.98], "Mo": [3.33]}, "guest_off_its_site_Å": 0.71, "largest_move_of_a_host_atom_Å": 0.68, "the_cell's_moment_μB": 1, "moment_on_the_guest_μB": 0.02, "highest_filled_orbital": {"eV": 0.24, "percent_on_the_guest": 3}, "lowest_empty_orbital": {"eV": 0.54, "percent_on_the_guest": 2}}, "-2": {"nearest_atoms_Å": {"S": [2.76, 2.76, 2.76, 2.78, 2.78, 2.78], "Mo": [3.27, 3.27, 3.27, 3.28, 3.29, 3.29]}, "guest_off_its_site_Å": 0.06, "largest_move_of_a_host_atom_Å": 0.42, "the_cell's_moment_μB": 2, "moment_on_the_guest_μB": 0.05, "highest_filled_orbital": {"eV": 0.38, "percent_on_the_guest": 3}, "lowest_empty_orbital": {"eV": 0.82, "percent_on_the_guest": 3}}, "-3": {"nearest_atoms_Å": {"S": [2.76, 2.77, 2.77, 2.77, 2.78, 2.78], "Mo": [3.25, 3.26, 3.26, 3.27, 3.3, 3.3]}, "guest_off_its_site_Å": 0.06, "largest_move_of_a_host_atom_Å": 0.42, "the_cell's_moment_μB": 1, "moment_on_the_guest_μB": 0.03, "highest_filled_orbital": {"eV": 0.82, "percent_on_the_guest": 3}, "lowest_empty_orbital": {"eV": 1.08, "percent_on_the_guest": 3}}}}, "HSE06": {"moments_and_shares": "Hirshfeld's and Voronoi's, in our DFT code", "nearest_atoms_of_the_replaced_atom_Å": {"S": [2.39, 2.39, 2.39, 2.39, 2.39, 2.39]}, "by_charge": {"0": {"nearest_atoms_Å": {"S": [2.66, 2.66, 2.66, 3.02, 3.04, 3.05]}, "guest_off_its_site_Å": 0.87, "largest_move_of_a_host_atom_Å": 0.72, "the_cell's_moment_μB": 0, "highest_filled_orbital": {"eV": -0.15, "percent_on_the_guest": 3}, "lowest_empty_orbital": {"eV": 0.62, "percent_on_the_guest": 3}}, "-1": {"nearest_atoms_Å": {"S": [2.68, 2.68, 2.68, 2.92, 2.95, 2.95], "Mo": [3.34, 3.34, 3.35]}, "guest_off_its_site_Å": 0.68, "largest_move_of_a_host_atom_Å": 0.68, "the_cell's_moment_μB": 1, "moment_on_the_guest_μB": 0.05, "highest_filled_orbital": {"eV": 0.09, "percent_on_the_guest": 4}, "lowest_empty_orbital": {"eV": 1.05, "percent_on_the_guest": 4}}, "-2": {"nearest_atoms_Å": {"S": [2.76, 2.76, 2.77, 2.77, 2.78, 2.79], "Mo": [3.27, 3.28, 3.28, 3.28, 3.3, 3.3]}, "guest_off_its_site_Å": 0.06, "largest_move_of_a_host_atom_Å": 0.44, "the_cell's_moment_μB": 2, "moment_on_the_guest_μB": 0.15, "highest_filled_orbital": {"eV": 0.43, "percent_on_the_guest": 6}, "lowest_empty_orbital": {"eV": 1.32, "percent_on_the_guest": 6}}, "-3": {"nearest_atoms_Å": {"S": [2.75, 2.76, 2.77, 2.77, 2.78, 2.78], "Mo": [3.26, 3.26, 3.27, 3.27, 3.3, 3.3]}, "guest_off_its_site_Å": 0.05, "largest_move_of_a_host_atom_Å": 0.43, "the_cell's_moment_μB": 1, "moment_on_the_guest_μB": 0.07, "highest_filled_orbital": {"eV": 0.95, "percent_on_the_guest": 6}, "lowest_empty_orbital": {"eV": 1.44, "percent_on_the_guest": 0}}}}, "DD-RSH-CAM": {"moments_and_shares": "Hirshfeld's and Voronoi's, in our DFT code", "nearest_atoms_of_the_replaced_atom_Å": {"S": [2.39, 2.39, 2.39, 2.39, 2.39, 2.39]}, "by_charge": {"+1": {"nearest_atoms_Å": {"S": [2.64, 2.66, 2.66, 3.11, 3.18, 3.21]}, "guest_off_its_site_Å": 1.11, "largest_move_of_a_host_atom_Å": 0.78, "the_cell's_moment_μB": 1, "moment_on_the_guest_μB": 0.03, "highest_filled_orbital": {"eV": -0.33, "percent_on_the_guest": 1}, "lowest_empty_orbital": {"eV": 0.28, "percent_on_the_guest": 2}}, "0": {"nearest_atoms_Å": {"S": [2.66, 2.66, 2.67, 3.03, 3.05, 3.05]}, "guest_off_its_site_Å": 0.87, "largest_move_of_a_host_atom_Å": 0.73, "the_cell's_moment_μB": 0, "highest_filled_orbital": {"eV": -0.12, "percent_on_the_guest": 3}, "lowest_empty_orbital": {"eV": 0.64, "percent_on_the_guest": 3}}, "-1": {"nearest_atoms_Å": {"S": [2.68, 2.68, 2.69, 2.93, 2.95, 2.96], "Mo": [3.33, 3.34, 3.34]}, "guest_off_its_site_Å": 0.68, "largest_move_of_a_host_atom_Å": 0.69, "the_cell's_moment_μB": 1, "moment_on_the_guest_μB": 0.05, "highest_filled_orbital": {"eV": 0.1, "percent_on_the_guest": 4}, "lowest_empty_orbital": {"eV": 1.06, "percent_on_the_guest": 4}}, "-2": {"nearest_atoms_Å": {"S": [2.76, 2.77, 2.77, 2.78, 2.79, 2.79], "Mo": [3.28, 3.28, 3.28, 3.28, 3.3, 3.3]}, "guest_off_its_site_Å": 0.06, "largest_move_of_a_host_atom_Å": 0.44, "the_cell's_moment_μB": 2, "moment_on_the_guest_μB": 0.15, "highest_filled_orbital": {"eV": 0.41, "percent_on_the_guest": 4}, "lowest_empty_orbital": {"eV": 1.31, "percent_on_the_guest": 6}}, "-3": {"nearest_atoms_Å": {"S": [2.75, 2.76, 2.77, 2.78, 2.78, 2.79], "Mo": [3.26, 3.26, 3.26, 3.27, 3.3, 3.3]}, "guest_off_its_site_Å": 0.06, "largest_move_of_a_host_atom_Å": 0.44, "the_cell's_moment_μB": 1, "moment_on_the_guest_μB": 0.07, "highest_filled_orbital": {"eV": 0.91, "percent_on_the_guest": 6}, "lowest_empty_orbital": {"eV": 1.46, "percent_on_the_guest": 0}}}}}, "structure": {"host": {"relaxed_in": "r²SCAN+rVV10", "relaxed_by": "our DFT code", "cell": {"a": 3.173, "c": 12.436}, "sites": [["Mo", "2c", "1/3", "2/3", 0.25], ["S", "4f", "1/3", "2/3", 0.6249]], "starting_structure": "a measured one from the Crystallography Open Database"}, "defect_in_r²SCAN+rVV10": {"supercell_vectors_Å": [[9.52, 0.0, 0.0], [4.76, 8.244, 0.0], [0.0, 0.0, 12.436]], "the_16_nearest_atoms_from_the_guest_by_charge_Å": {"+1": [["S", -2.23, -1.26, -0.64], ["S", 2.26, -1.24, -0.63], ["S", 0.03, 2.58, -0.63], ["S", -1.55, -0.88, 2.58], ["S", 1.61, -0.91, 2.6], ["S", 0.0, 1.88, 2.61], ["Mo", 1.68, -2.78, 1.17], ["Mo", -1.67, -2.78, 1.21], ["Mo", -1.57, 2.86, 1.17], ["Mo", -3.26, -0.03, 1.22], ["Mo", 1.58, 2.87, 1.23], ["Mo", 3.27, -0.05, 1.24], ["S", 0.01, 0.02, -3.55], ["S", 3.13, 1.82, -0.33], ["S", -0.01, -3.62, -0.34], ["S", -3.15, 1.82, -0.34]], "0, not settled": [["S", 2.16, -1.27, -0.87], ["S", -0.02, 2.51, -0.87], ["S", -2.18, -1.25, -0.89], ["S", -1.64, -0.94, 2.39], ["S", 1.64, -0.98, 2.39], ["S", -0.03, 1.91, 2.4], ["Mo", -1.61, 2.85, 0.91], ["Mo", 1.55, 2.87, 0.98], ["Mo", 1.66, -2.83, 0.9], ["Mo", 3.27, -0.09, 0.99], ["Mo", -1.7, -2.81, 0.96], ["Mo", -3.29, -0.06, 0.96], ["S", 3.07, 1.78, -0.57], ["S", -3.18, 1.8, -0.59], ["S", -0.04, -3.67, -0.59], ["S", -0.02, -0.01, -3.76]], "-1, not settled": [["S", 2.14, -1.2, 1.04], ["S", 0.01, 2.46, 1.03], ["S", -2.13, -1.2, 1.08], ["S", -1.67, -0.94, -2.26], ["S", 1.68, -0.95, -2.26], ["S", 0.0, 1.95, -2.25], ["Mo", -1.67, -2.77, -0.78], ["Mo", -3.26, -0.02, -0.78], ["Mo", 1.72, -2.79, -0.75], ["Mo", 3.28, -0.03, -0.79], ["Mo", 1.59, 2.88, -0.79], ["Mo", -1.58, 2.9, -0.75], ["S", 0.01, -3.6, 0.76], ["S", -3.14, 1.84, 0.76], ["S", 3.16, 1.84, 0.75], ["S", 0.01, 0.02, 3.93]], "-2": [["S", 1.9, -1.11, 1.66], ["S", -1.91, -1.1, 1.66], ["S", -0.01, 2.2, 1.66], ["S", -1.87, -1.08, -1.75], ["S", 1.86, -1.09, -1.76], ["S", -0.01, 2.16, -1.75], ["Mo", 1.56, 2.87, -0.06], ["Mo", 3.27, -0.09, -0.06], ["Mo", -1.6, 2.86, -0.06], ["Mo", 1.67, -2.81, -0.06], ["Mo", -1.7, -2.82, -0.06], ["Mo", -3.29, -0.07, -0.06], ["S", 3.12, 1.8, 1.46], ["S", -3.16, 1.81, 1.46], ["S", -0.01, -3.65, 1.46], ["S", 3.13, 1.8, -1.58]], "-3": [["S", -1.89, -1.1, 1.68], ["S", 1.88, -1.12, 1.69], ["S", -0.03, 2.19, 1.69], ["S", -1.86, -1.07, -1.75], ["S", 1.85, -1.1, -1.76], ["S", -0.03, 2.15, -1.76], ["Mo", -1.61, 2.82, -0.05], ["Mo", 1.63, -2.82, -0.05], ["Mo", 1.53, 2.88, -0.05], ["Mo", 3.27, -0.12, -0.05], ["Mo", -1.7, -2.83, -0.05], ["Mo", -3.3, -0.07, -0.05], ["S", 3.09, 1.78, 1.47], ["S", 3.09, 1.78, -1.57], ["S", -3.19, 1.81, 1.47], ["S", -0.03, -3.68, 1.48]]}}}, "notes": {"on all the methods": ["Charges from +2 to −4 were calculated, in a supercell of 54 atoms whose images lie 9.5 Å apart. There, at one mean-value k-point, away from Γ, VASP relaxed 65 defect structures with PBEsol, and then, with r²SCAN+rVV10, the best at each charge that the defect held. A relaxation stops, often at its first step in the second functional, once it is predicted to gain under 4 meV more in the first or 8 meV in the second (16 after its first step), and that gain is counted. One that runs out of steps may have up to 50 meV left. The size correction (after Kumagai and Oba) uses a static permittivity of 5.8 to 14.8 by axis. That correction takes the crystal as uniform, and served for the search's comparisons of sites, structures and spins in PBEsol and r²SCAN+rVV10, and for relaxation energies. For the formation energies and levels it was then replaced, in each functional and supercell, by a like correction for a Gaussian charge in a stack of dielectric slabs, one for each layer, with 0.7 Å of vacuum between them and the same overall permittivities. That includes a dipole across the nearest gap between layers, whose size was matched to the far atoms' potentials. None of the tests against measurements used the slabs. Of the structures in PBEsol, 32 began from random distortions, at charges of +1, 0, −1, −2, −3 and −4. Where PBEsol left other forms near the best there, the lowest few were relaxed in r²SCAN+rVV10 too. That stage found no clearly lower state that is counted.", "This Ba has no valence electron left to give once the defect's charge is −2, so at 0 the further holes are on the host's atoms.", "At a charge of +1, 0, −1, −2, −3 and −4 the larger supercell changed the energy by far more than is usual, so the two cells may have relaxed to different structures, and the energies and levels there are less sure.", "Only the nearest neighbours are listed, so longer bonds may be left out.", "Every value leaves out spin–orbit coupling, which in r²SCAN+rVV10 hardly changes the host's gap.", "The host was relaxed with its symmetry kept. On a coarser k-mesh that both codes took, VASP's gap with the supercell's PAW files differs from our DFT code's in HSE06 by +0.013 eV (+0.9%), and in DD-RSH-CAM by +0.011 eV (+0.7%).", "DD-RSH-CAM's share of exact exchange comes from the electronic permittivity in r²SCAN, and wasn't made self-consistent. Fitted to the screening in the random-phase approximation on r²SCAN's bands, its inverse range is 1.39 Å⁻¹.", "The search can still miss a lower structure. In 91 settled defects of a random sample, twelve further random starting structures at each charge that they held lowered the least energy at some Fermi level by over 0.1 eV in 11, in r²SCAN's first supercell. The median of those falls was 0.4 eV (17% of the gap), and the largest 1.9 eV. Counting unstable charges too, 27 of 424 states fell by over 0.1 eV. This record's values include no such further random structures.", "These energies rest on one k-point, even in the larger supercell. ", "To scale any error here, 0.1 eV is 6.8% of this crystal's gap in HSE06. The tests and other runs of ours that the methods' notes cite mostly used earlier builds of the programs."], "on r²SCAN+rVV10": ["Aligned by the mean electrostatic potential, HSE06's valence-band top lies 0.29 eV below r²SCAN+rVV10's, and its conduction-band bottom 0.17 eV above r²SCAN+rVV10's, whose gap is 1.02 eV with the supercell's settings. Unless it is said below, a deep level stays put while those edges move, so its depth changes by that edge's shift.", "With r²SCAN+rVV10, VASP also relaxed the states that are stable or nearly so in a larger supercell, of 114 atoms whose images lie 13.8 Å apart, and corrected them likewise. That changed their energies by −0.78 eV at +1, −0.85 eV at 0, −1.09 eV at −1, −0.90 eV at −2, −1.10 eV at −3 and −1.18 eV at −4. Relaxations with four k-points were also run there, but one of them didn't finish, moved the far atoms too or let a carrier into a band, so these energies are the one k-point's. The results include those changes, while the structures and the relaxation that follows a capture are the first cell's. Any other charge takes the change of the nearest one that was repeated. Counting from the valence-band top, the first cell alone gave (+1/0) at 0.18 eV; (0/−1) at 0.54 eV; (−1/−2) at 0.90 eV; (−2/−3) at 1.36 eV. A still larger cell might move (0/−1), (−1/−2), (−2/−3) and the formation energy by up to as much again, either way.", "At a charge of −2, with two unpaired electrons and 92% of the atoms' spin on seven Mo, it has 6 S at 2.77 Å and 6 Mo at 3.28 Å, where Mo had 6 S at 2.40 Å and 6 Mo at 3.17 Å. At a charge of −1, with one unpaired electron and 69% of the atoms' spin on two Mo, it has 6 S at 2.66 to 2.98 Å, where Mo had 6 S at 2.40 Å, and lies 0.7 Å off the site. At a charge of −3, with one unpaired electron and 63% of the atoms' spin on two Mo, it has 6 S at 2.77 Å and 6 Mo at 3.25 to 3.30 Å, where Mo had 6 S at 2.40 Å and 6 Mo at 3.17 Å. At a charge of 0, it has 6 S at 2.65 to 3.07 Å, where Mo had 6 S at 2.40 Å, and lies 0.9 Å off the site, and 3 S atoms have moved 0.7 Å away from the defect's site. At a charge of +1, with one unpaired electron and 53% of the atoms' spin on three Mo, it has 6 S at 2.64 to 3.21 Å, where Mo had 6 S at 2.40 Å, and lies 1.1 Å off the site, and 3 S atoms have moved 0.7 to 0.8 Å away from the defect's site.", "At a charge of −2 the defect can capture a hole from the valence-band top, which frees 1.10 eV. The atoms then move, by 8.8 amu^½ Å in mass-weighted distance, and give 0.10 eV to phonons, so the emission peaks at 1.00 eV. By the forces that set off that motion, the phonons' mean energy is 15 meV. That makes the band 0.09 eV wide at half its height in the cold, and 0.17 eV at 300 K. The two states' parabolas cross 2.6 eV up, which is the classical barrier to capture without light. Any error in HSE06's gap passes into these energies. Stiff modes rule the phonons' mean energy, and far softer ones the atoms' motion, so that Huang–Rhys factor can't be trusted. In our tests of an earlier version of this method in GaN, emission peaks were 0.15 to 0.9 eV too low, or 4 to 26% of its gap. This capture's relaxation rests on one k-point in the first supercell, and has no usable check on more. ", "Each layer's mean position in its plane was held, since in a supercell one defect can make whole layers slide, as it couldn't in a large crystal. The spin isn't settled, since in the first supercell, with two unpaired electrons the charge of 0 lies only about 0.03 eV higher than with none; and with three unpaired electrons the charge of −1 lies only about 0.05 eV higher than with one. No sure result came of the search for a distortion that traps a hole at a charge of −4, so a lower state at a charge of −3 may have been missed.", "These numbers aren't settled, and are only for information. With the Fermi level at the valence-band top, the formation energy came out at 8.35 eV at a charge of +2.", "The size correction reaches 1.5 eV in the first supercell, so the energy at a charge of −4 is less sure. The level (+1/0) lies inside r²SCAN's own valence band, and would leave the gap if it moved with that edge to HSE06's. The level (+1/0) lies so near the valence-band top that the charge +1 may not be stable. The charges 0 and −2 are stable by 0.09 eV at most, which is within this method's error, so they may not all be stable.", "The chemical potentials rest on energies at 0 K in r²SCAN+rVV10, by our DFT code, of the elements, the host and any competing phases, each relaxed within its symmetry and searched for lower magnetic states in small cells. Those phases were picked from lists of known and predicted crystals by earlier calculations and learned potentials' estimates, so one may have been missed. Unmeasured cells that seem to be only the host with a little of the guest weren't counted."], "on HSE06": ["Our DFT code then relaxed the perfect cell and ten of the defect's structures in HSE06, on the same lattice but without dispersion forces. The perfect cell's atoms moved by up to 0.02 Å, which gained 0.14 eV, and the defect's structures were given the same moves beforehand. The valence-band top and the gap of 1.35 eV are HSE06's by our DFT code for the crystal's own cell, whose atoms were relaxed likewise, but on a k-mesh and with its symmetry kept. That narrowed the gap by 0.13 eV.", "At each structure's end our DFT code searched for a lower electronic state, with the net spin free. The atoms were held in that search, so it can miss a state that is lower only once they have moved. At a charge of −4 the state that counts is that search's, with two unpaired electrons, and lies 0.13 eV below the state with no net spin from which the search began, which is part of its gain on relaxing.", "At a charge of −4 the defect was also relaxed from the structure and spin that it has in DD-RSH-CAM, which gave no clearly lower state that it holds tightly.", "With r²SCAN+rVV10, VASP also relaxed the states that are stable or nearly so in a larger supercell, of 114 atoms whose images lie 13.8 Å apart, and corrected them likewise. That changed their energies by −0.78 eV at +1, −0.85 eV at 0, −1.09 eV at −1, −0.90 eV at −2, −1.10 eV at −3 and −1.18 eV at −4. Relaxations with four k-points were also run there, but one of them didn't finish, moved the far atoms too or let a carrier into a band, so these energies are the one k-point's. HSE06 wasn't run in that cell, and its energies at those charges are given the same changes. A still larger cell might move a level by up to as much again, either way. Any other charge takes the change of the nearest one that was repeated.", "As the Fermi level rises through the gap, the defect's charge goes from 0 to −1, then −2, then −3. (0/−1) lies 0.07 eV above the valence-band top and 1.28 eV below the conduction-band bottom. (−1/−2) lies 0.97 eV above the valence-band top and 0.38 eV below the conduction-band bottom. (−2/−3) lies 1.03 eV above the valence-band top and 0.32 eV below the conduction-band bottom. No positive state was found to be stable in the gap (though the crossing (+1/0) lies only 0.04 eV inside the valence band).", "Counting from the valence-band top, the study from r²SCAN+rVV10's energies, in HSE06's gap of 1.48 eV on r²SCAN's structure, has (+1/0) at 0.11 eV; (0/−1) at 0.30 eV; (−1/−2) at 1.10 eV; (−2/−3) at 1.16 eV.", "At a charge of −2, with two unpaired electrons and 81% of the atoms' spin on six Mo and one Ba, it has 6 S at 2.76 to 2.79 Å and 6 Mo at 3.29 Å, where Mo had 6 S at 2.39 Å and 6 Mo at 3.17 Å. At a charge of −1, with one unpaired electron and 83% of the atoms' spin on six Mo, it has 6 S at 2.68 to 2.95 Å, where Mo had 6 S at 2.39 Å, and lies 0.7 Å off the site. At a charge of −3, with one unpaired electron and 68% of the atoms' spin on two Mo, it has 6 S at 2.75 to 2.78 Å and 6 Mo at 3.26 to 3.30 Å, where Mo had 6 S at 2.39 Å and 6 Mo at 3.17 Å. At a charge of 0, it has 6 S at 2.66 to 3.05 Å, where Mo had 6 S at 2.39 Å, and lies 0.9 Å off the site, and 3 S atoms have moved 0.7 Å away from the defect's site.", "The defect's own relaxation in HSE06 gained 0.01 eV at +2, 0.01 eV at +1, 0.01 eV at 0, 0.02 eV at −1, 0.01 eV at −2, 0.01 eV at −3 and 0.15 eV at −4.", "At a charge of −2 the defect can capture a hole from the valence-band top, which frees 0.97 eV. The atoms then move, by 8.4 amu^½ Å in mass-weighted distance, and give 0.09 eV to phonons, so the emission peaks at 0.87 eV. By the forces that set off that motion, the phonons' mean energy is 19 meV. That makes the band 0.10 eV wide at half its height in the cold, and 0.17 eV at 300 K. The two states' parabolas cross 2.0 eV up, which is the classical barrier to capture without light. Any error in HSE06's gap passes into these energies. Stiff modes rule the phonons' mean energy, and far softer ones the atoms' motion, so that Huang–Rhys factor can't be trusted. This hybrid's light, as it's calculated here, wasn't checked against measurement. This capture's relaxation rests on one k-point in the first supercell, and has no usable check on more. ", "Each layer's mean position in its plane was held, since in a supercell one defect can make whole layers slide, as it couldn't in a large crystal. No sure result came of the search for a distortion that traps a hole at a charge of −4, so a lower state at a charge of −3 may have been missed.", "The charge −2 is stable by only 0.03 eV, which is within this method's error, so it may not be stable at all."], "on DD-RSH-CAM": ["Our DFT code then relaxed the perfect cell and ten of the defect's structures in DD-RSH-CAM, on the same lattice but without dispersion forces. The perfect cell's atoms moved by up to 0.02 Å, which gained 0.14 eV, and the defect's structures were given the same moves beforehand. The valence-band top and the gap of 1.38 eV are DD-RSH-CAM's by our DFT code for the crystal's own cell, whose atoms were relaxed likewise, but on a k-mesh and with its symmetry kept. That narrowed the gap by 0.11 eV. DD-RSH-CAM's share of exact exchange falls from 100% at short range to 8% at long range, which is the inverse of the crystal's electronic permittivity, and is half way between at 0.3 Å. Where a band edge is made of d levels whose shell isn't full, DD-RSH-CAM's gap can be far too wide: by 1 to 3 eV in the monoxides from MnO to NiO (Liu et al., 2020, J. Phys.: Condens. Matter 32, 015502). In our tests it is 0.7 eV too wide in TiO₂, whose shell is empty, and in LiCoO₂, whose cobalt has no moment, it is 6.5 eV where HSE06 gives 4.2.", "At each structure's end our DFT code searched for a lower electronic state, with the net spin free. The atoms were held in that search, so it can miss a state that is lower only once they have moved. At a charge of −4 the state that counts is that search's, with opposed moments and no net spin, and lies 0.11 eV below the state with no net spin from which the search began, which is part of its gain on relaxing.", "At a charge of −4 the defect was also relaxed from the structure and spin that it has in HSE06, which gave no clearly lower state that it holds tightly.", "With r²SCAN+rVV10, VASP also relaxed the states that are stable or nearly so in a larger supercell, of 114 atoms whose images lie 13.8 Å apart, and corrected them likewise. That changed their energies by −0.78 eV at +1, −0.85 eV at 0, −1.09 eV at −1, −0.90 eV at −2, −1.10 eV at −3 and −1.18 eV at −4. Relaxations with four k-points were also run there, but one of them didn't finish, moved the far atoms too or let a carrier into a band, so these energies are the one k-point's. DD-RSH-CAM wasn't run in that cell, and its energies at those charges are given the same changes. A still larger cell might move a level by up to as much again, either way. Any other charge takes the change of the nearest one that was repeated.", "As the Fermi level rises through the gap, the defect's charge goes from +1 to 0, then −1, then −2, then −3. (+1/0) lies 0.01 eV above the valence-band top and 1.36 eV below the conduction-band bottom. (0/−1) lies 0.09 eV above the valence-band top and 1.28 eV below the conduction-band bottom. (−1/−2) lies 1.01 eV above the valence-band top and 0.37 eV below the conduction-band bottom. (−2/−3) lies 1.04 eV above the valence-band top and 0.33 eV below the conduction-band bottom.", "Counting from the valence-band top, the study from r²SCAN+rVV10's energies, in HSE06's gap of 1.5 eV, has (+1/0) at 0.11 eV; (0/−1) at 0.30 eV; (−1/−2) at 1.10 eV; (−2/−3) at 1.16 eV. That puts (+1/0) 1.36 eV, (0/−1) 1.18 eV, (−1/−2) 0.38 eV and (−2/−3) 0.32 eV below HSE06's conduction-band bottom.", "At a charge of −2, with two unpaired electrons and 82% of the atoms' spin on six Mo and one Ba, it has 6 S at 2.76 to 2.79 Å and 6 Mo at 3.29 Å, where Mo had 6 S at 2.39 Å and 6 Mo at 3.17 Å. At a charge of −1, with one unpaired electron and 83% of the atoms' spin on six Mo, it has 6 S at 2.68 to 2.96 Å, where Mo had 6 S at 2.39 Å, and lies 0.7 Å off the site. At a charge of −3, with one unpaired electron and 66% of the atoms' spin on two Mo, it has 6 S at 2.75 to 2.79 Å and 6 Mo at 3.26 to 3.30 Å, where Mo had 6 S at 2.39 Å and 6 Mo at 3.17 Å. At a charge of 0, it has 6 S at 2.66 to 3.05 Å, where Mo had 6 S at 2.39 Å, and lies 0.9 Å off the site, and 3 S atoms have moved 0.7 Å away from the defect's site. At a charge of +1, with one unpaired electron and 53% of the atoms' spin on three Mo, it has 6 S at 2.64 to 3.21 Å, where Mo had 6 S at 2.39 Å, and lies 1.1 Å off the site, and 3 S atoms have moved 0.8 Å away from the defect's site.", "The defect's own relaxation in DD-RSH-CAM gained 0.01 eV at +2, 0.01 eV at +1, 0.01 eV at 0, 0.02 eV at −1, 0.01 eV at −2, 0.01 eV at −3 and 0.12 eV at −4.", "At a charge of −2 the defect can capture a hole from the valence-band top, which frees 1.01 eV. The atoms then move, by 8.5 amu^½ Å in mass-weighted distance, and give 0.12 eV to phonons, so the emission peaks at 0.89 eV. By the forces that set off that motion, the phonons' mean energy is 17 meV. That makes the band 0.10 eV wide at half its height in the cold, and 0.19 eV at 300 K. The two states' parabolas cross 1.7 eV up, which is the classical barrier to capture without light. Any error in DD-RSH-CAM's gap passes into these energies. Stiff modes rule the phonons' mean energy, and far softer ones the atoms' motion, so that Huang–Rhys factor can't be trusted. This hybrid's light, as it's calculated here, wasn't checked against measurement. This capture's relaxation rests on one k-point in the first supercell, and has no usable check on more. ", "Each layer's mean position in its plane was held, since in a supercell one defect can make whole layers slide, as it couldn't in a large crystal. No sure result came of the search for a distortion that traps a hole at a charge of −4, so a lower state at a charge of −3 may have been missed.", "The charges 0 and −2 are stable by 0.04 eV at most, which is within this method's error, so they may not all be stable. The level (+1/0) lies so near the valence-band top that the charge +1 may not be stable."]}, "run_times": ["HSE06 single point, with a search for lower states, in our DFT code (54 atoms): 192 s on 8 vCPUs (AMD EPYC).", "HSE06 relaxation, with a search for lower states, in our DFT code (54 atoms): 106 s on 8 vCPUs (AMD EPYC).", "HSE06 band edges of the host in our DFT code (6 atoms): 6 s on 16 vCPUs (AMD EPYC).", "HSE06 relaxation of the host's own cell in our DFT code (6 atoms): 13 s on 8 vCPUs (AMD EPYC).", "HSE06 band edges of the host in our DFT code (6 atoms): 16 s on 8 vCPUs (Intel Xeon).", "HSE06 relaxation, with a search for lower states, in our DFT code, 10 runs (54 atoms): 19 to 39 s each on one H200.", "DD-RSH-CAM single point, with a search for lower states, in our DFT code (54 atoms): 242 s on 8 vCPUs (AMD EPYC).", "DD-RSH-CAM relaxation, with a search for lower states, in our DFT code (54 atoms): 112 s on 8 vCPUs (AMD EPYC).", "DD-RSH-CAM band edges of the host in our DFT code (6 atoms): 6 s on 16 vCPUs (AMD EPYC).", "DD-RSH-CAM relaxation of the host's own cell in our DFT code (6 atoms): 11 s on 8 vCPUs (AMD EPYC).", "DD-RSH-CAM band edges of the host in our DFT code (6 atoms): 17 s on 8 vCPUs (Intel Xeon).", "DD-RSH-CAM relaxation, with a search for lower states, in our DFT code, 10 runs (54 atoms): 26 to 74 s each on one H200.", "HSE06 single point, with a search for lower states, in our DFT code (54 atoms): 16 s on one H100.", "DD-RSH-CAM single point, with a search for lower states, in our DFT code (54 atoms): 23 s on one H100.", "HSE06 single point of a reference in our DFT code, 2 runs (1 atoms): 9 to 11 s each on 8 vCPUs (AMD EPYC).", "r²SCAN+rVV10 single point, with a search for lower states, in our DFT code, 6 runs (54 atoms): 63 to 322 s each on 8 vCPUs (AMD EPYC, Intel Xeon).", "r²SCAN+rVV10 single point of a reference in our DFT code, 2 runs (1 atoms): 4 to 5 s each on 8 vCPUs (AMD EPYC, Intel Xeon).", "G₀W₀ of the host in our DFT code (6 atoms): 5 s on 32 vCPUs (AMD EPYC).", "G₀W₀ of a doped supercell in our DFT code (54 atoms): 49 s on 16 vCPUs (AMD EPYC)."]}